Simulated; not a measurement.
{"step": "CoCp(CO)* → Co(CO)* + (Cp)*", "abbreviations": {"Cp": "cyclopentadienyl, C5H5"}, "face": "CoSi₂(110)", "about": "Part of a network of reactions for the thermal atomic layer deposition of CoSi2 on itself. The slab was cut from the crystal at rev-vdW-DF2's lattice (a = 5.349 Å), and is 7.6 Å thick, with its lowest 60% of atoms held and Co and Si outermost. In rev-vdW-DF2 its surface energy is 16% above that of the lowest face that was tried, (111), at chemical potentials midway between those of the film's equilibria with its two neighbouring solids. In rev-vdW-DF2's tests of this slab with Cl, CO and an adatom, a finer k-mesh than the energies' moved an energy of adsorption by up to 0.03 eV (1.8%), a wider cell (where the site was the same) by 0.02 eV (1.3%), and more held layers by 0.03 eV (1.8%), where the percentages are of those energies' mean size.", "method": "Plane-wave PAW DFT in our DFT code. rev-vdW-DF2 made the structures and vibrations, from starts that learned potentials proposed, and r²SCAN+rVV10, optB88-vdW and RPBE are single points on those structures. optB88-vdW is close kin to rev-vdW-DF2, so their agreement shows little, and RPBE has no dispersion, so it binds large fragments too weakly. A star marks what is adsorbed. Each fragment is alone in its cell on a clean face, where a film that grows is crowded and rough. Energies are electronic, with no zero-point energy unless they say so. The slab is Co30Si60, with its lowest 54 atoms held, in a cell of 1.21 nm² by 25 Å, with a dipole correction. Its k-mesh is 2×2 shifted for structures and 3×3 shifted for energies, which are extrapolated from a Gaussian smearing of 0.2 eV. Each energy had a search for lower electronic states. rev-vdW-DF2's also tested for a magnet, and the other methods have spin only where it found one. Wavenumbers are with the slab held still, so by the reduced mass the stretch of a bond to one of its atoms is too low, by up to about half where that atom is much the lighter. Reactants and products are each at their lowest found, and apart, from runs that aren't among those timed here. Atoms count as bonded within 1.22 times the sum of their covalent radii plus 0.1 Å, and hollows of different stacking aren't told apart.", "search": "The learned potential PET-MAD began 32 scans, and refined the lowest, which it also tried at 24 other places. Another learned potential climbed from 32 copies of the lowest tops. DFT tried 1 of the lowest paths, and a lower one may exist. Moves between sites and conformers are taken to be faster than the step. One calculator jumped between all these structures, which is the likely cause of any warning on its trajectory's energy.", "known_errors": ["Against 15 barriers of small molecules on Ru, Rh, Ir and NiAl, derived from measurements (three are those of functionals that match molecular beams, one of them RPBE), the mean absolute error was 0.41 eV (46% of the mean size) in rev-vdW-DF2, 0.50 (55%) in r²SCAN+rVV10, 0.35 (39%) in optB88-vdW and 0.16 (18%) in RPBE. On average rev-vdW-DF2 put the 7 from the gas 0.56 eV (77%) too low, the 5 splittings on the surface 0.29 eV (31%) too low and the 3 recombinations 0.28 eV (22%) too high. In rev-vdW-DF2, 29 differences between them of over 0.2 eV (0.87 on average) were 58% off, and 86% had the right sign. So rev-vdW-DF2 missed our pass mark (0.2 eV and 25%, with differences under 50% off and 85% right in sign). RPBE met it. Trends between faces are barely tested. No measured case had a halogen, a precursor or a large ligand, or was on Mo or a silicide.", "In all 26 whole reactions that were checked against tabulated enthalpies (of metal halides, carbonyls and RuO₄), all four methods put the way from the gaseous precursor to the film too far uphill, by a mean 1.6 to 1.9 eV a molecule (47% to 57% of the mean size). Their spread doesn't show this error, and how it's shared among the steps is unknown.", "A random 162 steps were searched again on PET-MAD alone, about three times as hard and from another seed. In rev-vdW-DF2 its top was over 0.1 eV lower (about 14% of a typical barrier) in 24, and that much higher in 11. Only 10 of the lower ones were converged saddles that lead to the products, and those were at most 0.5 eV lower.", "As a test of the program alone, VASP made r²SCAN+rVV10 single points on the same structures for 1099 steps of smaller fragments without spin. Its barriers differed from our DFT code's by a mean 0.004 eV (0.6% of their mean size), and by at most 0.03."], "outcome": "On the lowest proposed path DFT couldn't converge this step's saddle, so the barrier is only an estimate, which may be too high or too low. The top is no stationary point: DFT relaxed it with its reacting coordinates held where PET-MAD's path was highest, and with springs on any other bond within the adsorbate that was about to part. Its distances from the slab were held too, as a first relaxation slid away from that point or was otherwise unsound. ", "reaction_energy_eV": {"rev-vdW-DF2": -0.75, "r²SCAN+rVV10": -0.83, "optB88-vdW": -0.63, "RPBE": -0.52, "range": "0.31 eV, 45% of their mean size (0.20 eV without RPBE)", "signs": "agree"}, "in_rev-vdW-DF2": {"apart": {"CoCp(CO)*": "Co to 2 Co and 2 Si; C to 1 Co", "Co(CO)*": "Co to 4 Co and 6 Si", "(Cp)*": "C to 1 Co; C to 1 Si (×3); C to 1 Co and 1 Si"}, "at_the_top": {"bonds_to_the_slab_Å": {"Co1–Si(s)": [2.16, 2.22], "Co1–Co(s)": [2.41, 2.52], "C10–Co(s)": [2.28]}, "own_bonds_Å": {"C2–C4": 1.4, "C4–C6": 1.41, "Co1–C8": 1.98, "C6–C8": 1.42, "C2–C10": 1.44, "C8–C10": 1.46, "Co1–C12": 1.75, "C12–O13": 1.16}, "bader_charge_e": -0.52, "bader_charges_e": {"Co1": 0.04, "C2": -0.07, "C4": -0.03, "C6": -0.03, "C8": -0.19, "C10": -0.16, "C12": 0.81, "O13": -1.12}, "work_function_eV": {"clean": 5.09, "with_it": 4.86}, "d_band_centre_of_the_bonded_atoms_when_clean_eV": -1.17, "largest_move_of_a_slab_atom_Å": 0.26, "wavenumbers_cm-1": "43i 7 39 84 110 134 146 162 179 214 331 346 413 526 556 582 726 758 781 803 817 833 892 943 998 1021 1057 1103 1213 1290 1324 1394 1432 1929 2744 3061 3092 3117 3132", "structure_Å": "Co1 0.00 0.00 1.65; C2 0.93 -3.75 2.77; H3 1.43 -4.71 2.64; C4 -0.29 -3.55 3.42; H5 -0.95 -4.33 3.78; C6 -0.52 -2.17 3.54; H7 -1.38 -1.70 4.02; C8 0.52 -1.47 2.86; H9 0.91 -0.49 3.24; C10 1.46 -2.47 2.37; H11 2.54 -2.26 2.37; C12 -0.78 1.35 2.45; O13 -1.28 2.17 3.11; Co(s) -0.53 1.69 0.02; Co(s) 0.81 -1.93 0.25; Si(s) 1.49 0.37 0.05; Si(s) -1.15 -0.66 -0.06"}}, "run_times": ["a search for a fragment's poses with the learned potential PET-MAD (103 atoms): 1,263 s on 16 vCPUs (Intel Xeon).", "a search for a step's saddles with the learned potential PET-MAD (103 atoms): 4,962 s on 16 vCPUs (Intel Xeon).", "rev-vdW-DF2 search for a saddle and its ends in our DFT code, with the learned potential PET-MAD choosing the steps (103 atoms): 5,053 s on 16 vCPUs (AMD EPYC).", "rev-vdW-DF2 relaxation of a slab in our DFT code (90 atoms): 25 s on 16 vCPUs (AMD EPYC).", "rev-vdW-DF2 single point on a slab in our DFT code, with a search for lower electronic states, 3 runs (90 to 103 atoms): 59 to 470 s each on 16 vCPUs (AMD EPYC, Intel Xeon).", "r²SCAN+rVV10 single point on a slab in our DFT code, with a search for lower electronic states, 2 runs (90 to 103 atoms): 132 to 161 s each on 16 vCPUs (AMD EPYC).", "optB88-vdW single point on a slab in our DFT code, with a search for lower electronic states, 2 runs (90 to 103 atoms): 72 to 154 s each on 16 vCPUs (AMD EPYC, Intel Xeon).", "RPBE single point on a slab in our DFT code, with a search for lower electronic states, 2 runs (90 to 103 atoms): 38 to 39 s each on 16 vCPUs (AMD EPYC).", "searches for saddles and their ends with a learned potential, and not DFT (103 atoms): 51 s on one shared H100.", "rev-vdW-DF2 relaxation of a held top in our DFT code, with the learned potential PET-MAD choosing the steps (103 atoms): 151 s on 16 vCPUs (AMD EPYC).", "rev-vdW-DF2 force constants of an adsorbate by finite differences in our DFT code, 3 runs (103 atoms): 555 to 1,292 s each on 16 vCPUs (AMD EPYC, Intel Xeon)."]}